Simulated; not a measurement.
{"material": "amorphous Si₂N₂O", "defect": "interstitial H", "method": "These results are calculated by density functional theory, in the hybrid HSE06 unless a key names another functional. The film is modelled by 6 periodic cells, with no surface, which were chosen from 32 for a low energy, a wide gap and few dangling bonds. First the learned potential PET-MAD-S 1.6 quenched 1 from the melt at about 60 K/ps, with springs to keep hot anions from pairing; learned NEP potentials quenched 5 from the melt at about 4 K/ps and a chosen density, with springs against gas molecules, and the learned PET-MAD-S 1.6 annealed those. r²SCAN then aged each by keeping whichever of over 100 local disturbances lowered it, and r²SCAN+rVV10 relaxed it to zero stress. Plain r²SCAN then relaxed its atoms once more. Each site is a random hollow of a cell. The film only relaxes about the defect, and isn't melted or annealed with it, so an impurity that was there during growth may be bonded otherwise. The search can move the defect by a bond or more, and to another place at each charge. Our plane-wave PAW DFT code relaxed each charge at fixed volume and spin, first in r²SCAN (500 eV) from distorted starts and from the neighbouring charges' structures, and then in HSE06 (450 eV) from the best of those, at the k-point (¼, ¼, ¼), with Γ too for the band edges. Spin–orbit coupling and zero-point motion are left out. Charged cells have Kumagai and Oba's correction, and vertical levels that of Gake et al., both in our own code, with the film's dielectric constants from perturbation theory in r²SCAN, at Γ in one to three of its cells.", "known_error": "In our tests, mostly on vacancies, H and main-group guests in oxides and nitrides, a site's thermodynamic level in HSE06 moved by 0.05 eV in VASP at the same structures (root mean square), by 0.2 in a cell four times as large, and by 0.2 with 60% more starts, which moved a mean of six sites by 0.1. Most hardly moved, and a few by 1 eV or more. Those starts moved HSE06's vertical levels by 0.4 eV, and formation energies in both HSE06 and r²SCAN by 0.2, apart from two sites in Si₃N₄. Where we compared them, HSE06's gaps of such cells lay from about 1.5 eV under measured ones (SiO₂ and AlN) to about 1 over (Nb₂O₅), so whether a level near an edge is in a real film's gap isn't settled.", "check_against_measurements": "We found no measured level of an identified defect in an amorphous nitride. In HSE06, eleven vertical levels in amorphous oxides were 0.9 eV from measured absorption, photoemission and detrapping energies (root mean square), which misses our bar of 0.6, though an absorption also has the attraction that these leave out. The error in a change was 1.2 eV, against 2.1 for predicting none. HSE06's thermodynamic levels in two silicate glasses failed against redox potentials in melts: under 80% of pairs were in order, and changes were worse than predicting none. A melt compensates each charge and these cells don't, and the errors follow the defect's charge, by about 1 eV for each unit.", "definitions": "A level is the Fermi level at which two relaxed charges are equal in energy, whatever barrier lies between them. A vertical level keeps the atoms of its first charge, and has no attraction between electron and hole. Each method's edges are its own highest filled and lowest empty levels of the same cell with nothing added. They can be tail states, and they and the film's own traps can lie on the miscoordinated atoms that a fast quench leaves. U is the level at which a charge gains an electron less that at which it loses one. It is given only at sites where every carrier is on or beside the defect, so its mean needn't be the difference of the mean levels. A carrier counts as spread if under about half of it lies in a sphere of 15 atoms' volume. So small a cell can't hold a shallow, hydrogen-like state. A state with no unpaired electron is spin-restricted. Each method has its own state of each charge, which is the lowest that it found, except that one with a spread carrier has to be 0.7 eV lower to count, and one with a carrier trapped elsewhere 0.5 eV. Charges that weren't tried can be lower, as the film itself can trap further carriers. A bond is any contact within 0.45 Å of the covalent radii's sum that no third atom bridges at over 80°. Formation energies have the Fermi level at the method's own valence edge, and exchange atoms with H₂ molecules. They leave out what the glass itself gained, where undoing the defect shows a gain. An atom's spin or share is that in its Voronoi cell.", "charges_tried": ["+1", "0", "−1"], "site": "2 of 12", "place_angstrom": [8.15, 3.06, 0.32], "the_host_cells_atoms_by_number_of_bonds_in_r2scan": {"N": {"3": 44}, "O": {"2": 21, "3": 1}, "Si": {"4": 43, "5": 1}}, "structure_before_relaxing_made_from_the_r2scan_host": {"lattice_angstrom": [[11.263, -0.016, 0.034], [-0.017, 10.903, 0.056], [0.034, 0.056, 10.665]], "positions_angstrom": {"N1": [6.02, 0.72, 3.54], "N2": [8.65, 7.94, 7.77], "N3": [4.71, 7.51, 4.01], "N4": [7.74, 3.04, 8.18], "N5": [6.32, 3.41, 5.76], "N6": [2.37, 7.29, 5.45], "N7": [6.5, 10.7, 0.97], "N8": [9.62, 5.68, 1.91], "N9": [10.69, 3.6, 8.2], "N10": [6.73, 6.62, 5.93], "N11": [1.25, 10.53, 1.09], "N12": [2.36, 8.03, 0.31], "N13": [1.79, 3.39, 8.07], "N14": [4.74, 6.95, 9.86], "N15": [2.64, 7.97, 8.29], "N16": [6.69, 5.69, 8.48], "N17": [4.61, 8.49, 6.54], "N18": [7.08, 6.24, 0.83], "N19": [3.99, 10.61, 2.2], "N20": [11.16, 1.14, 9.6], "N21": [6.16, 3.87, 10.51], "N22": [10.05, 3.63, 3.53], "N23": [0.13, 8.1, 6.72], "N24": [7.45, 0.67, 6.04], "N25": [9.88, 1.01, 4.5], "N26": [3.45, 3.3, 0.99], "N27": [0.91, 2.76, 0.24], "N28": [10.05, 10.53, 7.37], "N29": [9.3, 9.41, 5.38], "N30": [0.41, 9.38, 9.29], "N31": [7.08, 8.58, 10.02], "N32": [9.05, 10.04, 9.87], "N33": [0.37, 3.45, 5.36], "N34": [3.88, 5.75, 7.33], "N35": [4.93, 4.99, 4.56], "N36": [2.87, 6.47, 2.73], "N37": [0.07, 6.18, 4.13], "N38": [4.34, 9.75, 10.13], "N39": [4.14, 2.52, 3.79], "N40": [4.3, 4.11, 8.98], "N41": [4.5, 10.82, 5.25], "N42": [9.05, 2.83, 6.14], "N43": [6.81, 9.15, 4.66], "N44": [0.33, 7.7, 1.61], "O45": [0.87, 5.58, 6.73], "O46": [2.13, 9.99, 6.81], "O47": [8.67, 4.71, 10.08], "O48": [5.34, 8.25, 1.4], "O49": [2.15, 9.01, 3.32], "O50": [10.62, 1.09, 1.84], "O51": [9.45, 7.24, 10.31], "O52": [1.65, 5.37, 0.57], "O53": [4.24, 11.06, 7.78], "O54": [6.55, 0.19, 8.98], "O55": [9.15, 7.69, 3.39], "O56": [7.66, 3.94, 2.01], "O57": [3.64, 3.22, 6.32], "O58": [5.13, 4.85, 2.14], "O59": [8.9, 5.35, 7.1], "O60": [8.79, 10.11, 2.89], "O61": [8.21, 1.54, 2.19], "O62": [2.38, 0.68, 3.57], "O63": [4.5, 1.57, 9.88], "O64": [5.68, 2.27, 1.63], "O65": [7.86, 5.13, 4.17], "O66": [1.39, 3.97, 2.74], "Si67": [9.17, 3.78, 7.54], "Si68": [4.98, 9.83, 1.1], "Si69": [5.76, 7.96, 5.31], "Si70": [3.78, 10.08, 6.59], "Si71": [7.27, 4.25, 9.29], "Si72": [7.35, 10.28, 10.2], "Si73": [10.47, 6.95, 2.75], "Si74": [2.31, 10.43, 2.49], "Si75": [4.16, 0.69, 3.67], "Si76": [7.44, 2.35, 6.53], "Si77": [3.55, 8.22, 9.74], "Si78": [7.74, 6.49, 7.34], "Si79": [1.84, 6.79, 1.35], "Si80": [8.65, 8.37, 9.45], "Si81": [8.77, 5.95, 0.44], "Si82": [2.97, 7.76, 3.92], "Si83": [6.52, 4.7, 1.21], "Si84": [4.6, 3.12, 10.29], "Si85": [6.26, 10.78, 5.0], "Si86": [4.7, 3.4, 5.12], "Si87": [1.82, 3.86, 1.15], "Si88": [3.39, 7.29, 6.86], "Si89": [8.44, 8.99, 4.02], "Si90": [8.8, 4.58, 2.96], "Si91": [10.44, 10.63, 9.03], "Si92": [3.3, 4.08, 7.65], "Si93": [0.54, 2.77, 9.19], "Si94": [6.69, 1.04, 2.08], "Si95": [9.17, 0.13, 5.87], "Si96": [4.92, 0.19, 9.16], "Si97": [4.42, 5.98, 3.3], "Si98": [4.96, 5.7, 8.7], "Si99": [6.57, 5.06, 5.15], "Si100": [0.39, 1.11, 0.57], "Si101": [9.43, 0.71, 2.86], "Si102": [6.05, 7.44, 0.16], "Si103": [0.29, 4.42, 3.88], "Si104": [0.62, 4.0, 6.96], "Si105": [0.92, 8.96, 0.34], "Si106": [0.73, 6.83, 5.68], "Si107": [1.29, 8.92, 7.8], "Si108": [9.85, 8.82, 6.84], "Si109": [4.48, 3.11, 2.29], "Si110": [10.15, 2.64, 4.91], "H111": [8.15, 3.06, 0.32]}}, "gap_in_hse06_ev": 4.63, "gap_in_r2scan_ev": 3.67, "levels": [{"charges": "+1/0", "above_valence_edge_in_hse06_ev": 4.16, "below_conduction_edge_in_hse06_ev": 0.46, "above_valence_edge_in_r2scan_ev": 3.34}, {"charges": "0/−1", "above_valence_edge_in_hse06_ev": 1.22, "below_conduction_edge_in_hse06_ev": 3.41, "above_valence_edge_in_r2scan_ev": 0.58}, {"charges": "+1/−1", "above_valence_edge_in_hse06_ev": 2.69, "below_conduction_edge_in_hse06_ev": 1.93, "above_valence_edge_in_r2scan_ev": 1.96}], "vertical_levels": [{"from_charge": "0", "to_charge": "−1", "above_valence_edge_in_hse06_ev": 3.98, "below_conduction_edge_in_hse06_ev": 0.65}], "u_by_charge_in_hse06_ev": {"0": -2.94}, "states_in_hse06": [{"charge": "+1", "unpaired_electrons": 0, "carriers": "on or beside the defect", "lowest_of_the_charges_tried_at_fermi_levels": "below 2.69 eV", "formation_energy_in_hse06_ev": -1.81, "formation_energy_in_r2scan_ev": -1.1, "correction_included_in_hse06_ev": 0.29, "bonds_of_the_added_H": "N at 1.02 Å", "unpaired_electrons_tried_in_either_method": [0], "starts": {"HSE06": 1, "r²SCAN": 25}, "largest_force_ev_per_angstrom": 0.04, "relaxed_positions_of_atoms_that_moved_over_0.15_angstrom": {"Si76": [7.43, 2.32, 6.37], "H111": [7.91, 2.14, -1.85]}}, {"charge": "0", "unpaired_electrons": 1, "carriers": "on or beside the defect", "formation_energy_in_hse06_ev": 2.35, "formation_energy_in_r2scan_ev": 2.23, "bonds_of_the_added_H": "none", "atoms_with_most_spin": [{"atom": "H111", "spin": 0.86}], "other_minima": [{"uncorrected_energy_over_this_in_hse06_ev": -0.41, "unpaired_electrons": 1, "carriers": "some trapped elsewhere in the film"}], "unpaired_electrons_tried_in_either_method": [1], "starts": {"HSE06": 2, "r²SCAN": 18}, "largest_force_ev_per_angstrom": 0.016, "relaxed_positions_of_atoms_that_moved_over_0.15_angstrom": {"H111": [8.33, 1.66, -0.37]}}, {"charge": "−1", "unpaired_electrons": 0, "lowest_of_the_charges_tried_at_fermi_levels": "above 2.69 eV", "formation_energy_in_hse06_ev": 3.57, "formation_energy_in_r2scan_ev": 2.81, "correction_included_in_hse06_ev": 0.26, "bonds_of_the_added_H": "Si at 1.51 Å", "unpaired_electrons_tried_in_either_method": [0], "starts": {"HSE06": 1, "r²SCAN": 19}, "largest_force_ev_per_angstrom": 0.017, "relaxed_positions_of_atoms_that_moved_over_0.15_angstrom": {"O61": [8.18, 1.58, 2.35], "Si72": [7.53, 10.64, 10.27], "H111": [8.12, 1.05, -0.23]}}]}